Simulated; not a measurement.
{"formula": "ScRu2Al2", "space_group": "P4/mbm", "property": "Mössbauer parameters", "of": {"nucleus": "99Ru"}, "method": {"name": "r²SCAN", "program": "dft", "known_error": "In our tests its isomer shifts missed 11 measured ones by 0.06 mm/s on average, of a range of 1.9."}, "notes": ["The parameters are for atoms at rest. Velocities are for the γ ray of 89.4 keV. The coupling is eQVzz, for the excited level's tabulated quadrupole moment Q of +231 mb (Stone, IAEA, INDC(NDS)-0833, 2021).", "The isomer shift is against Ru metal, from the density at the nucleus by a straight line that is fitted to the measured shifts of 11 sites. Four of those are complex ions, which we calculated in salts of our own choice. We haven't compared this nucleus's calculated couplings with measured ones."], "structure": {"cell": {"a": 7.111, "c": 2.994}, "sites": [["Sc", "2a", 0, 0, 0], ["Ru", "4h", 0.1674, 0.6674, 0.5], ["Al", "4g", 0.3721, 0.8721, 0]], "relaxed_in": "r²SCAN", "starting_structure": "a calculated one from the Alexandria database"}, "values": {"sites": {"Ru": {"isomer_shift_mm_per_s": -0.33, "quadrupole_coupling_mm_per_s": -0.85, "Vzz_1e21_V_per_m2": -11.0, "asymmetry": 0.0, "Vzz_axis": "along c"}}}, "ground_state": {"method": "r²SCAN", "program": "dft", "energy_above_hull_meV_per_atom": 59, "magnetic_order": "none"}, "notes_on_the_results": {"notes": ["By Löwdin's projections, Ru's d orbitals hold 7.64 electrons, and dxy + dx²−y² − (dxz + dyz)/2 − dz² is +0.17, with z along the axis of Vzz. These counts move charge from anions to cations, so they compare only between sites with like neighbours, and to about 0.03 electron. A positive imbalance makes Vzz more positive, but uneven p orbitals, which aren't counted, often outweigh it."]}, "run_times": {"this_property": ["r²SCAN single point with electric field gradients (10 atoms, 2,432 k-points): 12 s on 16 vCPUs (AMD EPYC).", "r²SCAN single point with electric field gradients (10 atoms, 1,274 k-points): 17 s on 4 vCPUs (AMD EPYC).", "r²SCAN single point (10 atoms, 550 k-points): 14 s on 4 vCPUs (AMD EPYC).", "Together these used 5.3 vCPU-minutes."]}}